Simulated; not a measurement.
{"material": "amorphous SiO₂/largely crystalline HfO₂ with an oxide layer of 75% Sr and 25% Ba", "family": "dipole layers between amorphous silica and largely crystalline hafnia", "design": {"dopant": "Ba", "codopant": "Sr", "share": 75}, "added_cations_1e14_per_cm2": {"Ba": 1.81, "Sr": 5.44}, "method": "Learned potentials made this structure. NEP89 quenched the two films, and PET-MAD relaxed them, and then, with every mass set to 25 u, melted the middle of the stack at 5000 K, held it at 3200 K for 4.5 ps, cooled it to 1400 K in 9 ps and then to 100 K, and relaxed it. r²SCAN at 500 eV (PAW, Γ point, dipole correction) then relaxed it for up to 12 steps, towards 0.12 eV/Å. Atoms tagged 0 stayed where the potentials put them, and those tagged 2 moved as one body. The undoped stacks' and crystalline oxides' values were calculated beforehand in the DFT code, with the same PAW files. A threshold shift is the vacuum step of a blank, which is the same stack with a layer of HfO₂, less this stack's.", "check_against_measurements": "This method missed its check: for six elements, differences between mean shifts were 0.32 V off, where 0.25 was allowed and predicting no change gives 0.44. That supports a large change's direction, and not its size. The other quantities are unchecked. No measured shift was compared for Ba. Measured with Sr alone, in other stacks: the most negative of five caps of unknown dose (Kirsch et al., Applied Physics Letters, 2008), whose shifts were 0.25 to 0.6 V in size (Sivasubramani et al., VLSI Symposium 2007).", "limits": "There is no silicon channel, gate metal or fixed charge, and the layer was put at the interface by hand. The potentials have no explicit long-range electrostatics. PET-MAD's energies favour large dipoles more than r²SCAN's do, so it probably exaggerates differences between layers. The slab's free faces can set its gap. The melt's height is fixed by an assumed volume for each oxide, which the added thickness mostly repeats.", "note": "This is one small glass. Its step scatters from glass to glass by 0.6 to 1.2 V, depending on the layer, so only the mean of many is a prediction. A state's shares are as the DFT code divides it among the atoms, and another division would give other shares.", "zero_of_the_shifts": "The blank only adds HfO₂ to HfO₂, which should shift nothing, yet its vacuum step lies 0.26 ± 0.05 V from that of the stack with no layer, for an unknown cause. So the zero of these shifts is unsure by about that much, and those from the blank were mostly more negative than the measured ones.", "threshold_shift_of_all_cells_V": {"mean": -1.08, "standard_error": 0.088, "cells": 127, "mean_from_the_stack_with_no_layer": -0.823}, "r2SCAN": {"vacuum_step_hafnia_less_silica_eV": 0.251, "slab_gap_eV": 3.748, "highest_filled_state_shares": {"Si": 0.0, "O": 0.95, "Hf": 0.04, "Sr": 0.0, "Ba": 0.01}, "lowest_empty_state_shares": {"Si": 0.33, "O": 0.63, "Hf": 0.0, "Sr": 0.03, "Ba": 0.0}, "threshold_shift_V": -0.872, "largest_force_left_eV_per_angstrom": 0.087, "dopants": {"Ba": {"effective_coordination_number": 4.67, "oxygen_bond_angstrom": 2.651, "share_of_its_oxygens_on_Si": 0.33, "share_of_its_oxygens_on_Hf": 0.89}, "Sr": {"effective_coordination_number": 5.76, "oxygen_bond_angstrom": 2.598, "share_of_its_oxygens_on_Si": 0.52, "share_of_its_oxygens_on_Hf": 0.59}}, "Si_O_Si_bridges": 42, "oxygens_on_one_Si": 13, "O_O_bonds": 0}, "structure_from_the_learned_potentials": {"cell_angstrom": [10.5, 10.5, 30.0], "elements": "Si O O Si Si O O O O Si O O O Si O Si O Si O O O O Si O Si Si Si Si O O Si O O O Si Si Si Si O O O O Si O O O Si O O O O O O O O Si O O O O O O O O O Si O Si O Si O Si O O O Hf O O Hf O Hf Hf Hf O O Hf Hf O Hf O O O Hf O Hf O O O O O Hf Hf O O Hf O Hf O O O O O O Hf Hf O O Hf O O O O O Hf O Hf O O O Hf O Hf O O O Hf Hf O O Hf O O O O Sr Sr O Ba Sr Sr Sr O O O Ba O O Sr O O", "tags": "0111101011101010110111000111001100110100100001010011111111011110001000012122112121212112222112111121222122111121111221221211222222122112121121211111111111111111", "positions_angstrom": [[6.169, 8.598, 8.848], [0.367, 0.154, 11.831], [9.876, 3.258, 9.866], [9.449, 10.116, 11.324], [7.929, 5.955, 12.056], [3.147, 6.063, 7.089], [4.63, 5.258, 10.089], [7.966, 6.501, 6.346], [4.088, 6.867, 12.183], [8.029, 6.203, 15.08], [0.759, 1.246, 14.083], [3.481, 0.656, 8.509], [8.376, 4.443, 11.655], [1.668, 5.991, 7.779], [5.568, 7.846, 10.189], [1.436, 3.488, 6.48], [2.911, 7.183, 14.301], [1.482, 0.287, 12.974], [7.749, 8.847, 9.04], [4.053, 9.23, 12.258], [5.042, 0.829, 10.617], [1.704, 7.39, 11.869], [9.06, 3.06, 6.826], [9.16, 4.525, 7.47], [2.323, 1.757, 8.696], [9.934, 4.081, 11.224], [3.735, 3.98, 10.764], [1.6, 6.165, 10.808], [2.502, 4.258, 5.467], [5.231, 5.897, 5.689], [8.827, 7.878, 9.735], [6.479, 6.545, 14.903], [0.892, 1.212, 9.218], [1.892, 6.64, 9.259], [5.119, 6.506, 11.01], [10.323, 2.608, 13.929], [6.396, 6.218, 6.833], [2.689, 1.374, 18.173], [6.425, 4.864, 7.77], [9.197, 1.808, 7.859], [8.628, 6.358, 13.496], [5.918, 7.503, 7.689], [6.14, 3.351, 7.193], [2.119, 2.193, 7.144], [5.834, 2.175, 8.263], [3.091, 2.912, 9.65], [3.899, 4.96, 6.116], [8.504, 4.843, 15.714], [10.445, 3.09, 5.885], [4.702, 3.563, 6.444], [1.896, 9.325, 13.524], [2.814, 1.006, 12.321], [0.077, 5.569, 11.074], [0.04, 3.149, 12.365], [6.32, 5.985, 12.072], [4.301, 0.366, 12.078], [5.402, 0.657, 13.222], [8.922, 0.868, 10.338], [7.493, 2.953, 6.311], [2.418, 4.845, 11.267], [8.25, 7.104, 11.019], [9.922, 8.878, 10.344], [0.632, 3.776, 14.722], [9.209, 6.753, 8.677], [0.376, 6.528, 6.859], [5.028, 0.92, 8.927], [8.255, 9.928, 12.353], [9.854, 1.72, 9.342], [5.696, 10.062, 8.427], [9.309, 6.097, 7.229], [1.32, 4.409, 7.84], [2.934, 8.054, 12.88], [7.381, 10.234, 22.715], [7.186, 8.751, 18.526], [2.128, 2.498, 24.481], [5.632, 3.87, 23.006], [5.757, 3.518, 15.788], [9.095, 9.018, 20.88], [3.883, 6.454, 24.108], [2.084, 9.214, 20.871], [2.131, 3.868, 23.008], [4.731, 4.27, 17.39], [9.13, 9.12, 23.008], [7.384, 1.099, 16.611], [5.634, 5.308, 24.532], [9.71, 6.225, 17.98], [0.451, 7.818, 20.417], [7.38, 7.708, 22.524], [0.383, 6.455, 24.108], [0.378, 7.707, 22.524], [9.131, 7.75, 24.481], [5.759, 9.086, 20.897], [3.86, 2.837, 20.344], [5.633, 0.058, 24.531], [0.945, 3.768, 16.742], [4.722, 1.002, 20.282], [6.126, 6.274, 20.529], [0.178, 4.397, 18.641], [2.128, 7.748, 24.483], [3.22, 10.329, 18.167], [2.13, 9.119, 23.01], [7.383, 6.455, 24.108], [3.876, 7.707, 22.525], [4.014, 2.387, 18.152], [0.381, 1.206, 24.106], [0.381, 10.233, 22.718], [0.222, 2.945, 20.207], [4.026, 4.741, 19.341], [9.66, 1.454, 19.624], [9.293, 6.569, 20.097], [0.377, 2.457, 22.522], [3.983, 7.835, 19.232], [0.318, 7.878, 18.372], [7.77, 2.984, 16.423], [7.278, 4.683, 19.925], [9.131, 0.058, 24.532], [3.875, 2.457, 22.522], [6.509, 7.588, 16.999], [0.383, 4.984, 22.719], [2.132, 0.057, 24.532], [2.127, 3.718, 20.99], [5.628, 2.5, 24.477], [1.926, 6.493, 20.498], [3.889, 9.697, 20.083], [2.134, 5.307, 24.533], [3.882, 1.206, 24.106], [9.128, 2.5, 24.477], [3.882, 4.983, 22.718], [5.629, 7.749, 24.48], [9.132, 3.871, 23.006], [0.604, 5.856, 16.504], [7.382, 1.206, 24.104], [3.88, 10.233, 22.718], [7.67, 6.076, 18.345], [1.739, 1.794, 16.961], [5.631, 9.121, 23.007], [3.89, 6.367, 20.516], [7.377, 2.459, 22.521], [5.756, 3.597, 20.887], [7.472, 7.848, 20.271], [9.132, 5.308, 24.532], [6.851, 3.558, 18.296], [7.382, 4.986, 22.716], [8.937, 3.837, 20.826], [6.374, 8.778, 13.525], [2.714, 7.213, 17.074], [2.022, 1.737, 19.601], [9.664, 0.166, 17.442], [4.559, 5.118, 14.083], [0.673, 6.144, 14.11], [7.265, 1.083, 20.453], [4.593, 3.445, 11.986], [9.703, 2.702, 16.837], [5.013, 6.249, 17.161], [4.97, 0.795, 15.967], [5.708, 8.937, 15.871], [2.973, 4.457, 16.474], [7.183, 1.955, 12.281], [8.745, 2.425, 14.176], [8.55, 7.368, 16.135]]}, "structure_after_r2SCAN": {"cell_angstrom": [10.5, 10.5, 30.0], "elements": "Si O O Si Si O O O O Si O O O Si O Si O Si O O O O Si O Si Si Si Si O O Si O O O Si Si Si Si O O O O Si O O O Si O O O O O O O O Si O O O O O O O O O Si O Si O Si O Si O O O Hf O O Hf O Hf Hf Hf O O Hf Hf O Hf O O O Hf O Hf O O O O O Hf Hf O O Hf O Hf O O O O O O Hf Hf O O Hf O O O O O Hf O Hf O O O Hf O Hf O O O Hf Hf O O Hf O O O O Sr Sr O Ba Sr Sr Sr O O O Ba O O Sr O O", "tags": "0111101011101010110111000111001100110100100001010011111111011110001000012122112121212112222112111121222122111121111221221211222222122112121121211111111111111111", "positions_angstrom": [[6.169, 8.598, 8.848], [0.357, 0.188, 11.79], [9.908, 3.279, 9.781], [9.443, 10.133, 11.303], [7.895, 5.922, 11.955], [3.147, 6.063, 7.089], [4.573, 5.277, 10.017], [7.966, 6.501, 6.346], [4.08, 6.928, 12.108], [8.088, 6.294, 14.93], [0.711, 1.321, 14.039], [3.481, 0.656, 8.509], [8.343, 4.427, 11.505], [1.668, 5.991, 7.779], [5.564, 7.855, 10.17], [1.436, 3.488, 6.48], [2.951, 7.294, 14.222], [1.453, 0.364, 12.945], [7.749, 8.847, 9.04], [3.999, 9.3, 12.142], [5.027, 0.875, 10.593], [1.694, 7.432, 11.82], [9.06, 3.06, 6.826], [9.16, 4.525, 7.47], [2.323, 1.757, 8.696], [9.921, 4.082, 11.152], [3.717, 3.998, 10.728], [1.594, 6.174, 10.803], [2.502, 4.258, 5.467], [5.231, 5.897, 5.689], [8.832, 7.89, 9.724], [6.538, 6.598, 14.734], [0.892, 1.212, 9.218], [1.892, 6.64, 9.259], [5.092, 6.503, 10.953], [10.308, 2.707, 13.866], [6.396, 6.218, 6.833], [2.787, 1.669, 17.921], [6.425, 4.864, 7.77], [9.197, 1.808, 7.859], [8.661, 6.308, 13.344], [5.918, 7.503, 7.689], [6.14, 3.351, 7.193], [2.119, 2.193, 7.144], [5.834, 2.175, 8.263], [3.064, 2.936, 9.622], [3.899, 4.96, 6.116], [8.646, 5.014, 15.658], [10.445, 3.09, 5.885], [4.702, 3.563, 6.444], [1.876, 9.394, 13.469], [2.786, 1.083, 12.285], [0.073, 5.574, 11.041], [-0.017, 3.087, 12.25], [6.287, 5.928, 11.972], [4.264, 0.432, 12.038], [5.384, 0.691, 13.16], [8.906, 0.874, 10.313], [7.493, 2.953, 6.311], [2.418, 4.862, 11.277], [8.199, 7.116, 10.967], [9.926, 8.887, 10.33], [0.653, 3.946, 14.508], [9.209, 6.753, 8.677], [0.376, 6.528, 6.859], [5.028, 0.92, 8.927], [8.247, 9.936, 12.318], [9.854, 1.72, 9.342], [5.696, 10.062, 8.427], [9.309, 6.097, 7.229], [1.32, 4.409, 7.84], [2.927, 8.138, 12.806], [7.457, 10.628, 22.435], [7.312, 8.983, 18.23], [2.204, 2.892, 24.201], [5.708, 4.264, 22.726], [5.907, 3.668, 15.603], [9.192, 9.38, 20.59], [3.959, 6.847, 23.828], [2.131, 9.569, 20.58], [2.207, 4.262, 22.728], [4.839, 4.488, 17.17], [9.206, 9.514, 22.728], [7.472, 1.288, 16.671], [5.71, 5.702, 24.252], [9.792, 6.47, 17.733], [0.54, 8.138, 20.14], [7.456, 8.102, 22.244], [0.459, 6.849, 23.828], [0.454, 8.101, 22.244], [9.207, 8.143, 24.201], [5.867, 9.47, 20.608], [3.921, 3.179, 20.097], [5.709, 0.452, 24.251], [1.027, 3.966, 16.52], [4.758, 1.337, 20.029], [6.215, 6.642, 20.254], [0.229, 4.642, 18.38], [2.204, 8.142, 24.203], [3.324, 10.629, 17.936], [2.206, 9.513, 22.73], [7.459, 6.848, 23.827], [3.952, 8.101, 22.245], [4.12, 2.664, 17.924], [0.457, 1.599, 23.826], [0.457, 10.626, 22.438], [0.29, 3.248, 19.985], [4.089, 5.062, 19.066], [9.721, 1.768, 19.423], [9.337, 6.908, 19.813], [0.453, 2.85, 22.242], [4.1, 8.156, 18.985], [0.409, 8.15, 18.09], [7.878, 3.147, 16.342], [7.37, 5.038, 19.698], [9.207, 0.452, 24.252], [3.951, 2.85, 22.242], [6.604, 7.762, 16.784], [0.459, 5.378, 22.438], [2.208, 0.451, 24.252], [2.201, 4.072, 20.711], [5.704, 2.894, 24.197], [2.023, 6.838, 20.227], [3.966, 10.015, 19.837], [2.21, 5.7, 24.253], [3.958, 1.6, 23.826], [9.204, 2.894, 24.197], [3.958, 5.377, 22.438], [5.705, 8.143, 24.2], [9.208, 4.264, 22.726], [0.729, 6.062, 16.308], [7.458, 1.6, 23.824], [3.956, 10.626, 22.438], [7.755, 6.259, 18.034], [1.906, 2.049, 16.652], [5.707, 9.514, 22.727], [3.993, 6.682, 20.257], [7.453, 2.853, 22.241], [5.804, 3.976, 20.624], [7.55, 8.245, 20.05], [9.208, 5.702, 24.252], [6.949, 3.778, 18.15], [7.458, 5.379, 22.436], [9.03, 4.204, 20.57], [6.334, 8.779, 13.335], [2.808, 7.396, 16.855], [2.066, 2.086, 19.302], [9.772, 0.31, 17.339], [4.512, 5.165, 13.986], [0.643, 6.363, 14.0], [7.308, 1.512, 20.118], [4.608, 3.455, 11.918], [9.849, 2.825, 16.608], [5.091, 6.465, 16.952], [5.122, 0.941, 15.874], [5.791, 9.077, 15.626], [3.108, 4.65, 16.193], [7.144, 2.034, 12.273], [8.72, 2.564, 14.118], [8.641, 7.547, 15.85]]}, "run_times": ["melt and quench of 2 cells with the learned potential PET-MAD, 64 runs (160 atoms): 2,636 to 7,212 s each on 4 vCPUs (AMD EPYC, Intel Xeon).", "r²SCAN relaxation, 127 runs (160 atoms): 93 to 1,221 s each on 16 vCPUs (AMD EPYC, Intel Xeon).", "HSE06 single point, 4 runs (160 atoms): 686 to 1,504 s each on 16 vCPUs (AMD EPYC, Intel Xeon)."]}